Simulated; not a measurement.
{"material": "amorphous SiO₂/largely crystalline HfO₂ with an oxide layer of 75% Sn and 25% Li", "family": "dipole layers between amorphous silica and largely crystalline hafnia", "design": {"dopant": "Sn", "codopant": "Li", "share": 25}, "added_cations_1e14_per_cm2": {"Li": 1.81, "Sn": 5.44}, "method": "Learned potentials made this structure. NEP89 quenched the two films, and PET-MAD relaxed them, and then, with every mass set to 25 u, melted the middle of the stack at 5000 K, held it at 3200 K for 4.5 ps, cooled it to 1400 K in 9 ps and then to 100 K, and relaxed it. r²SCAN at 500 eV (PAW, Γ point, dipole correction) then relaxed it for up to 12 steps, towards 0.12 eV/Å. Atoms tagged 0 stayed where the potentials put them, and those tagged 2 moved as one body. The undoped stacks' and crystalline oxides' values were calculated beforehand in the DFT code, with the same PAW files. A threshold shift is the vacuum step of a blank, which is the same stack with a layer of HfO₂, less this stack's.", "check_against_measurements": "This method missed its check: for six elements, differences between mean shifts were 0.32 V off, where 0.25 was allowed and predicting no change gives 0.44. That supports a large change's direction, and not its size. The other quantities are unchecked. No measured shift was compared for Li. No measured shift was compared for Sn.", "limits": "There is no silicon channel, gate metal or fixed charge, and the layer was put at the interface by hand. The potentials have no explicit long-range electrostatics. PET-MAD's energies favour large dipoles more than r²SCAN's do, so it probably exaggerates differences between layers. The slab's free faces can set its gap. The melt's height is fixed by an assumed volume for each oxide, which the added thickness mostly repeats.", "note": "This is one small glass. Its step scatters from glass to glass by 0.6 to 1.2 V, depending on the layer, so only the mean of many is a prediction. A state's shares are as the DFT code divides it among the atoms, and another division would give other shares.", "zero_of_the_shifts": "The blank only adds HfO₂ to HfO₂, which should shift nothing, yet its vacuum step lies 0.26 ± 0.05 V from that of the stack with no layer, for an unknown cause. So the zero of these shifts is unsure by about that much, and those from the blank were mostly more negative than the measured ones.", "threshold_shift_of_all_cells_V": {"mean": -0.307, "standard_error": 0.076, "cells": 122, "mean_from_the_stack_with_no_layer": -0.059}, "r2SCAN": {"vacuum_step_hafnia_less_silica_eV": -1.114, "slab_gap_eV": 3.584, "highest_filled_state_shares": {"O": 0.95, "Si": 0.0, "Hf": 0.05, "Sn": 0.0, "Li": 0.0}, "lowest_empty_state_shares": {"O": 0.58, "Si": 0.02, "Hf": 0.12, "Sn": 0.27, "Li": 0.01}, "threshold_shift_V": -0.153, "largest_force_left_eV_per_angstrom": 0.105, "dopants": {"Li": {"effective_coordination_number": 3.48, "oxygen_bond_angstrom": 1.97, "share_of_its_oxygens_on_Si": 0.25, "share_of_its_oxygens_on_Hf": 0.75}, "Sn": {"effective_coordination_number": 4.87, "oxygen_bond_angstrom": 2.014, "share_of_its_oxygens_on_Si": 0.27, "share_of_its_oxygens_on_Hf": 0.8}}, "Si_O_Si_bridges": 43, "oxygens_on_one_Si": 10, "O_O_bonds": 0}, "structure_from_the_learned_potentials": {"cell_angstrom": [10.5, 10.5, 29.0], "elements": "O O Si O O O O O O Si Si O Si Si Si O O O Si O O O Si O O O Si Si O O Si O O O Si O Si O O Si O O O O O Si O Si O Si Si O O Si Si Si O O O O O Si O O O O Si Si O O O O Hf O O Hf Hf O O Hf O O O Hf O O O O O O O O O Hf O O O Hf Hf O O Hf O Hf O O Hf O Hf O Hf O O O Hf O Hf Hf O O O O O Hf Hf O Hf Hf Hf Hf O O O O O O Hf O O O O Hf O O O O O O O O Sn O Sn Sn O Li Li Sn O O O O Sn O Sn", "tags": "011110111000001011111011111000010110111000100010011000110110111011010101211221211111222112112222112221111222212121111222221121121111112211222222111111111111111111111", "positions_angstrom": [[4.499, 5.243, 8.148], [2.061, 2.525, 9.752], [4.868, 5.975, 13.767], [8.996, 10.352, 13.898], [3.059, 8.652, 12.093], [5.368, 9.921, 7.978], [6.593, 0.078, 15.289], [8.146, 2.148, 11.386], [8.277, 4.735, 10.996], [0.792, 3.009, 8.799], [7.914, 2.068, 6.524], [8.447, 5.785, 8.658], [2.76, 0.124, 5.784], [0.438, 2.083, 6.014], [8.681, 6.129, 10.251], [2.792, 8.955, 5.371], [2.035, 10.422, 13.801], [10.146, 6.626, 10.802], [1.806, 6.596, 14.326], [7.828, 7.386, 10.897], [0.06, 9.108, 11.788], [0.823, 3.657, 5.629], [3.762, 8.308, 10.699], [6.171, 1.006, 9.974], [1.247, 6.999, 12.871], [10.044, 3.199, 9.838], [2.201, 1.945, 11.271], [3.788, 9.513, 8.172], [1.086, 4.467, 8.08], [6.609, 2.054, 5.519], [2.963, 7.455, 6.202], [3.457, 6.795, 10.191], [4.731, 3.863, 5.894], [6.717, 0.249, 12.475], [4.48, 5.616, 9.701], [4.02, 1.155, 5.366], [4.39, 3.585, 12.074], [0.702, 1.491, 11.634], [5.38, 8.541, 10.843], [8.201, 5.135, 7.201], [9.337, 1.757, 5.771], [6.716, 5.608, 6.632], [7.793, 4.928, 17.944], [8.079, 3.522, 7.228], [2.84, 0.066, 7.403], [6.01, 0.874, 8.394], [5.584, 2.508, 11.982], [5.057, 2.26, 6.052], [9.622, 5.495, 6.43], [9.187, 3.398, 11.226], [6.676, 1.458, 11.436], [3.342, 8.028, 7.679], [1.396, 0.926, 5.324], [5.08, 5.308, 6.619], [3.276, 10.089, 12.791], [6.207, 9.963, 13.805], [7.493, 1.018, 7.715], [3.237, 0.713, 11.608], [5.584, 6.291, 15.133], [1.676, 6.366, 6.218], [4.27, 4.35, 10.661], [6.255, 7.22, 11.148], [9.946, 3.655, 12.638], [4.261, 6.503, 5.821], [3.306, 9.465, 9.687], [8.383, 7.382, 16.418], [0.707, 5.04, 6.568], [10.405, 7.541, 12.165], [0.707, 1.94, 7.596], [2.868, 3.058, 12.288], [5.08, 1.998, 7.665], [5.966, 6.153, 9.961], [9.036, 4.683, 22.137], [5.504, 10.251, 19.984], [7.466, 2.354, 14.735], [3.784, 2.096, 23.243], [7.284, 2.097, 23.245], [2.052, 10.185, 19.983], [5.534, 6.045, 23.618], [3.677, 0.538, 19.428], [0.497, 8.014, 18.338], [5.534, 7.41, 20.062], [1.685, 0.057, 16.848], [8.917, 1.244, 15.598], [0.28, 8.82, 21.861], [9.037, 3.241, 23.667], [3.784, 8.819, 21.858], [5.608, 1.422, 17.86], [9.437, 9.733, 16.259], [3.788, 6.097, 21.659], [8.778, 7.357, 19.375], [3.325, 6.266, 13.932], [7.279, 8.818, 21.86], [9.029, 9.932, 22.144], [7.282, 6.099, 21.659], [9.03, 0.797, 23.617], [4.011, 1.7, 15.1], [0.064, 6.239, 19.506], [5.532, 9.935, 22.147], [7.289, 3.569, 21.851], [2.033, 3.238, 23.66], [2.106, 1.426, 15.527], [9.556, 3.198, 16.231], [5.356, 3.38, 18.435], [9.065, 4.878, 20.047], [0.285, 6.1, 21.658], [5.537, 4.685, 22.136], [5.533, 0.8, 23.624], [0.281, 7.342, 23.247], [9.024, 10.213, 19.73], [3.783, 7.343, 23.247], [3.942, 9.78, 17.767], [9.028, 8.487, 23.672], [5.569, 4.783, 19.982], [9.136, 3.349, 18.278], [1.985, 5.197, 19.978], [7.214, 6.111, 19.531], [0.283, 2.096, 23.241], [2.032, 6.043, 23.614], [3.787, 3.567, 21.849], [2.033, 0.796, 23.614], [0.28, 0.848, 21.658], [8.136, 5.056, 14.641], [9.057, 8.92, 18.074], [7.279, 7.343, 23.248], [6.114, 6.759, 17.8], [2.084, 8.662, 17.249], [2.032, 9.93, 22.142], [7.107, 5.741, 16.216], [3.906, 6.067, 19.567], [8.497, 1.381, 17.608], [7.101, 9.472, 18.069], [1.965, 3.016, 16.557], [7.274, 2.758, 19.302], [3.79, 0.848, 21.66], [2.032, 8.486, 23.67], [7.272, 0.754, 19.273], [0.244, 4.98, 18.025], [7.28, 0.849, 21.661], [0.285, 3.568, 21.847], [5.53, 8.49, 23.676], [2.036, 4.682, 22.136], [9.033, 6.045, 23.616], [5.535, 3.243, 23.662], [1.832, 7.73, 15.52], [3.34, 7.495, 18.373], [0.347, 2.562, 19.018], [0.224, 1.647, 14.564], [9.344, 7.316, 13.381], [4.964, 4.376, 13.379], [1.895, 3.706, 18.369], [5.638, 6.621, 12.504], [8.632, 8.494, 14.766], [0.177, 0.193, 12.966], [3.743, 4.708, 18.109], [6.987, 3.842, 13.636], [0.38, 0.816, 19.803], [5.798, 1.871, 15.804], [5.896, 3.777, 16.561], [4.597, 9.941, 13.678], [3.476, 2.467, 19.098], [0.994, 5.301, 14.877], [5.363, 8.541, 18.407], [6.865, 8.51, 13.886], [9.918, 4.231, 14.537]]}, "structure_after_r2SCAN": {"cell_angstrom": [10.5, 10.5, 29.0], "elements": "O O Si O O O O O O Si Si O Si Si Si O O O Si O O O Si O O O Si Si O O Si O O O Si O Si O O Si O O O O O Si O Si O Si Si O O Si Si Si O O O O O Si O O O O Si Si O O O O Hf O O Hf Hf O O Hf O O O Hf O O O O O O O O O Hf O O O Hf Hf O O Hf O Hf O O Hf O Hf O Hf O O O Hf O Hf Hf O O O O O Hf Hf O Hf Hf Hf Hf O O O O O O Hf O O O O Hf O O O O O O O O Sn O Sn Sn O Li Li Sn O O O O Sn O Sn", "tags": "011110111000001011111011111000010110111000100010011000110110111011010101211221211111222112112222112221111222212121111222221121121111112211222222111111111111111111111", "positions_angstrom": [[4.499, 5.243, 8.148], [2.056, 2.521, 9.744], [4.75, 5.934, 13.759], [8.935, 10.232, 13.784], [3.007, 8.598, 12.049], [5.368, 9.921, 7.978], [6.558, -0.073, 15.209], [8.145, 2.075, 11.37], [8.222, 4.66, 10.967], [0.792, 3.009, 8.799], [7.914, 2.068, 6.524], [8.447, 5.785, 8.658], [2.76, 0.124, 5.784], [0.438, 2.083, 6.014], [8.627, 6.072, 10.254], [2.792, 8.955, 5.371], [1.966, 10.33, 13.74], [10.11, 6.536, 10.75], [1.678, 6.524, 14.279], [7.795, 7.306, 10.969], [0.035, 9.006, 11.726], [0.823, 3.657, 5.629], [3.743, 8.278, 10.669], [6.116, 1.036, 9.968], [1.252, 6.87, 12.761], [10.017, 3.165, 9.799], [2.187, 1.894, 11.243], [3.788, 9.513, 8.172], [1.086, 4.467, 8.08], [6.609, 2.054, 5.519], [2.963, 7.455, 6.202], [3.444, 6.771, 10.153], [4.731, 3.863, 5.894], [6.642, 0.2, 12.417], [4.472, 5.586, 9.701], [4.02, 1.155, 5.366], [4.35, 3.552, 12.07], [0.69, 1.4, 11.555], [5.36, 8.515, 10.828], [8.201, 5.135, 7.201], [9.337, 1.757, 5.771], [6.716, 5.608, 6.632], [7.619, 4.768, 17.79], [8.079, 3.522, 7.228], [2.84, 0.066, 7.403], [6.01, 0.874, 8.394], [5.613, 2.534, 12.01], [5.057, 2.26, 6.052], [9.622, 5.495, 6.43], [9.162, 3.345, 11.181], [6.65, 1.442, 11.426], [3.342, 8.028, 7.679], [1.396, 0.926, 5.324], [5.08, 5.308, 6.619], [3.237, 10.025, 12.758], [6.167, 9.848, 13.711], [7.493, 1.018, 7.715], [3.235, 0.674, 11.6], [5.518, 6.339, 15.07], [1.676, 6.366, 6.218], [4.25, 4.318, 10.66], [6.21, 7.184, 11.172], [9.968, 3.596, 12.561], [4.261, 6.503, 5.821], [3.295, 9.46, 9.682], [8.276, 7.252, 16.278], [0.707, 5.04, 6.568], [10.404, 7.437, 12.098], [0.707, 1.94, 7.596], [2.838, 3.001, 12.274], [5.08, 1.998, 7.665], [5.956, 6.125, 9.968], [8.859, 4.538, 21.962], [5.326, 10.106, 19.815], [7.34, 2.206, 14.606], [3.608, 1.951, 23.068], [7.108, 1.952, 23.07], [1.893, 10.023, 19.781], [5.357, 5.9, 23.443], [3.505, 0.405, 19.24], [0.333, 7.894, 18.229], [5.37, 7.273, 19.913], [1.592, 0.034, 16.828], [8.795, 1.105, 15.482], [0.104, 8.675, 21.686], [8.86, 3.096, 23.492], [3.607, 8.674, 21.683], [5.456, 1.286, 17.7], [9.368, 9.593, 16.146], [3.612, 5.952, 21.484], [8.606, 7.206, 19.205], [3.213, 6.16, 14.021], [7.102, 8.673, 21.685], [8.852, 9.787, 21.97], [7.106, 5.954, 21.484], [8.853, 0.652, 23.442], [3.898, 1.557, 14.984], [-0.103, 6.108, 19.341], [5.355, 9.79, 21.972], [7.112, 3.424, 21.676], [1.857, 3.093, 23.486], [1.992, 1.329, 15.428], [9.4, 3.065, 16.11], [5.198, 3.266, 18.238], [8.899, 4.731, 19.877], [0.108, 5.954, 21.483], [5.36, 4.54, 21.961], [5.356, 0.655, 23.449], [0.104, 7.197, 23.072], [8.857, 10.078, 19.601], [3.606, 7.198, 23.072], [3.82, 9.622, 17.589], [8.852, 8.342, 23.497], [5.398, 4.64, 19.806], [8.978, 3.208, 18.15], [1.821, 5.048, 19.805], [7.049, 5.964, 19.378], [0.106, 1.951, 23.066], [1.855, 5.898, 23.439], [3.61, 3.422, 21.674], [1.856, 0.652, 23.439], [0.104, 0.703, 21.483], [8.021, 4.913, 14.49], [8.913, 8.793, 17.964], [7.102, 7.198, 23.074], [5.967, 6.615, 17.666], [1.913, 8.592, 17.164], [1.855, 9.785, 21.967], [7.02, 5.629, 16.072], [3.741, 5.939, 19.396], [8.364, 1.231, 17.486], [6.957, 9.33, 17.927], [1.804, 2.976, 16.352], [7.099, 2.614, 19.154], [3.613, 0.703, 21.485], [1.855, 8.341, 23.495], [7.102, 0.621, 19.133], [0.069, 4.861, 17.858], [7.103, 0.704, 21.486], [0.108, 3.423, 21.672], [5.353, 8.345, 23.501], [1.859, 4.537, 21.961], [8.856, 5.9, 23.441], [5.358, 3.098, 23.487], [1.637, 7.714, 15.415], [3.132, 7.37, 18.239], [0.212, 2.435, 18.845], [0.113, 1.539, 14.46], [9.379, 7.183, 13.342], [4.877, 4.336, 13.396], [1.737, 3.597, 18.185], [5.45, 6.572, 12.454], [8.585, 8.377, 14.649], [0.121, 0.106, 12.867], [3.587, 4.589, 17.928], [6.844, 3.694, 13.527], [0.228, 0.678, 19.627], [5.69, 1.722, 15.665], [5.739, 3.65, 16.371], [4.556, 9.822, 13.638], [3.31, 2.329, 18.883], [0.818, 5.273, 14.842], [5.229, 8.399, 18.256], [6.855, 8.407, 13.693], [9.825, 4.116, 14.458]]}, "run_times": ["melt and quench of 2 cells with the learned potential PET-MAD, 64 runs (165 atoms): 2,043 to 7,352 s each on 4 vCPUs (AMD EPYC, Intel Xeon).", "r²SCAN relaxation, 126 runs (165 atoms): 115 to 735 s each on 16 vCPUs (AMD EPYC, Intel Xeon).", "HSE06 single point, 3 runs (165 atoms): 440 to 572 s each on 16 vCPUs (AMD EPYC)."]}